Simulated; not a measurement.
{"formula": "Mg4Se3S", "space_group": "R3m", "property": "electronic permittivity and Born charges", "method": {"name": "HSE06 perturbation theory, with the ions held, on the structure from r²SCAN+rVV10", "program": "dft", "known_error": "In our tests of HSE06 on 19 crystals without moments, the electronic permittivity was typically 2% from the measured one, and at worst 35% too low."}, "notes": ["Those differ slightly, which adds to the error of any difference between the runs, and can by itself fail a check.", "The indices and the reflectance, at normal incidence, hold well below the gap and above the vibrations, and the polarisability is by Clausius and Mossotti's relation. A single permittivity is a mean over directions, and the single index and the reflectance follow from the mean electronic permittivity. The principal indices are listed lowest first, and the birefringence is their spread.", "Tensors have x along a and y in the plane of a and b, and a Born tensor is that of the atom at its site's listed position, with a row for each direction of the field. An element's sites are numbered in the structure's order.", "The structure's stability wasn't tested in HSE06.", "The remaining notes are on the crystal's structure and ground state.", "The gap in r²SCAN+rVV10 is typically 20 to 30% too narrow, by our tests."], "caution": "Some of these results are doubtful; see the notes after them.", "values": {"electronic_permittivity": 4.11, "refractive_index": 2.03, "principal_refractive_indices": [2.024, 2.027, 2.027], "birefringence": 0.004, "reflectance_below_the_gap": 0.115, "electronic_polarisability_Å3_per_formula_unit": 24.4, "electronic_permittivity_tensor": [[4.11, 0, 0], [0, 4.11, 0], [0, 0, 4.1]], "born_charges_e": [{"site": "Mg1", "mean": 1.98, "tensor": [[1.94, 0, 0], [0, 1.94, 0], [0, 0, 2.05]]}, {"site": "Mg2", "mean": 1.87, "tensor": [[1.87, 0, 0], [0, 1.87, 0], [0, 0, 1.85]]}, {"site": "Mg3", "mean": 1.87, "tensor": [[1.88, 0, 0], [0, 1.88, 0], [0, 0, 1.85]]}, {"site": "Mg4", "mean": 1.88, "tensor": [[1.89, 0, 0], [0, 1.89, 0], [0, 0, 1.86]]}, {"site": "Se1", "mean": -1.87, "tensor": [[-1.87, 0, 0], [0, -1.87, 0], [0, 0, -1.85]]}, {"site": "Se2", "mean": -1.87, "tensor": [[-1.87, 0, 0], [0, -1.87, 0], [0, 0, -1.85]]}, {"site": "Se3", "mean": -1.86, "tensor": [[-1.86, 0, 0], [0, -1.86, 0], [0, 0, -1.85]]}, {"site": "S", "mean": -2.0, "tensor": [[-1.97, 0, 0], [0, -1.97, 0], [0, 0, -2.07]]}]}, "structure": {"cell": {"a": 4.14, "c": 40.621}, "sites": [["Mg", "3a", 0, 0, 0], ["Mg", "3a", 0, 0, 0.2483], ["Mg", "3a", 0, 0, 0.4965], ["Mg", "3a", 0, 0, 0.7447], ["Se", "3a", 0, 0, 0.1851], ["Se", "3a", 0, 0, 0.4334], ["Se", "3a", 0, 0, 0.9368], ["S", "3a", 0, 0, 0.6845]], "relaxed_in": "r²SCAN+rVV10", "starting_structure": "a calculated one from the Materials Project"}, "ground_state": {"method": "r²SCAN+rVV10", "program": "dft", "energy_above_hull_meV_per_atom": 39, "magnetic_order": "none"}, "notes_on_the_results": {"notes": ["The field's k-mesh was a little too coarse. So HSE06's response is corrected by two thirds of the change that r²SCAN shows from that mesh to a converged one, since HSE06's electronic permittivity changed by about that share in our tests. Uncorrected, the mean electronic permittivity is 4.01.", "The remaining notes are on the crystal's structure and ground state.", "Another structure of this formula, one from Alexandria in space group Pmn2_1, lies 11 meV per atom below the crystal."]}, "run_times": {"this_property": ["HSE06 single point (8 atoms, 16 k-points): 7 s on 16 vCPUs (AMD EPYC).", "HSE06 DFPT permittivity and Born charges with their ground state (8 atoms, 16 k-points): 4.4 min on 16 vCPUs (AMD EPYC).", "r²SCAN DFPT permittivity and Born charges with their ground state (8 atoms, 16 k-points): 60 s on 4 vCPUs (AMD EPYC).", "r²SCAN DFPT permittivity and Born charges with their ground state (8 atoms, 64 k-points, further k-points of its own for the field's response): 38 s on 4 vCPUs (Intel Xeon 6975P-C).", "Together these used 79 vCPU-minutes."]}}